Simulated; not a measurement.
{"step": "CCCC* → 2 C2*", "face": "γ-TiAl(110)", "about": "Part of a survey of atoms and small clusters of C, B, Si and P, some with N or O, which a precursor or co-reactant might leave in the thermal atomic layer deposition of TiAl on itself. The slab was cut from the crystal at rev-vdW-DF2's lattice (a = 2.808, c = 4.064 Å), and is 8.4 Å thick, with its lowest 57% of atoms held and Al outermost. Its indices are those of the usual four-atom cell, whose a is √2 times that one. In rev-vdW-DF2 it had the lowest surface energy, by only 1 to 3%, of 8 endings of 5 low-index faces that aren't polar, each in its smallest cell, at chemical potentials midway between those of the film's equilibria with its two neighbouring solids. In rev-vdW-DF2's tests of this slab with Cl, CO and an adatom, a finer k-mesh than the energies' moved an energy of adsorption by up to 0.02 eV (1.3%), a wider cell (where the site was the same) by 0.02 eV (1.4%), and more held layers by 0.09 eV (6.0%), where the percentages are of those energies' mean size. The film is taken to be this form of the crystal, though it may grow in another, or be amorphous. The clean slab has no moment in rev-vdW-DF2, but r²SCAN+rVV10 has a magnetic state that is 5 meV an atom lower, which isn't used.", "method": "Plane-wave PAW DFT in our DFT code. rev-vdW-DF2 made the structures and vibrations, from starts that learned potentials proposed, and r²SCAN+rVV10, optB88-vdW and RPBE are single points on those structures. optB88-vdW is close kin to rev-vdW-DF2, so their agreement shows little, and RPBE has no dispersion, so it binds large fragments too weakly. A star marks what is adsorbed. Each fragment is alone in its cell on a clean face, where a film that grows is crowded and rough. Energies are electronic, with no zero-point energy unless they say so. The slab is Al48Ti36, with its lowest 48 atoms held, in a cell of 1.37 nm² by 22.5 Å, with a dipole correction. Its k-mesh is 2×2 shifted for structures and 3×3 for energies, which are extrapolated from a Gaussian smearing of 0.2 eV. Each energy had a search for lower electronic states. rev-vdW-DF2's also tested for a magnet, and the other methods have spin only where it found one. Wavenumbers are with the slab held still, so by the reduced mass the stretch of a bond to one of its atoms is too low, by up to about half where that atom is much the lighter. Reactants and products are each at their lowest found, and apart, from runs that aren't among those timed here. Atoms count as bonded within 1.22 times the sum of their covalent radii plus 0.1 Å, and hollows of different stacking aren't told apart.", "search": "The learned potential PET-MAD began 18 scans and 40 guesses with the bonds half made, and refined the lowest, which it also tried at 24 other places. Another learned potential climbed from 32 copies of the lowest tops. DFT tried 3 of the lowest paths, and a lower one may exist. Moves between sites and conformers are taken to be faster than the step. One calculator jumped between all these structures, which is the likely cause of any warning on its trajectory's energy.", "known_errors": ["Against 15 barriers of small molecules on Ru, Rh, Ir and NiAl, derived from measurements (three are those of functionals that match molecular beams, one of them RPBE), the mean absolute error was 0.41 eV (46% of the mean size) in rev-vdW-DF2, 0.50 (55%) in r²SCAN+rVV10, 0.35 (39%) in optB88-vdW and 0.16 (18%) in RPBE. On average rev-vdW-DF2 put the 7 from the gas 0.56 eV (77%) too low, the 5 splittings on the surface 0.29 eV (31%) too low and the 3 recombinations 0.28 eV (22%) too high. In rev-vdW-DF2, 29 differences between them of over 0.2 eV (0.87 on average) were 58% off, and 86% had the right sign. So rev-vdW-DF2 missed our pass mark (0.2 eV and 25%, with differences under 50% off and 85% right in sign). RPBE met it. Trends between faces are barely tested. No measured case had a halogen, a precursor or a large ligand, or was on Mo or a silicide.", "No measured case had B, Si, P, a bare cluster or a C–C scission, and the error in an energy of formation grows with each atom.", "A random 162 steps were searched again on PET-MAD alone, about three times as hard and from another seed. In rev-vdW-DF2 its top was over 0.1 eV lower (about 14% of a typical barrier) in 24, and that much higher in 11. Only 10 of the lower ones were converged saddles that lead to the products, and those were at most 0.5 eV lower.", "As a test of the program alone, VASP made r²SCAN+rVV10 single points on the same structures for 1099 steps of smaller fragments without spin. Its barriers differed from our DFT code's by a mean 0.004 eV (0.6% of their mean size), and by at most 0.03."], "outcome": "The top is a saddle that was converged on DFT's forces, with a negative curvature along its mode. DFT relaxations from its two sides gave the structures before and after it. Those could stop at 0.05 eV/Å, so either may be a shelf and no true minimum.", "top_above_the_reactants_eV": {"rev-vdW-DF2": 0.77, "r²SCAN+rVV10": 0.84, "optB88-vdW": 0.7, "RPBE": 0.87, "range": "0.17 eV, 21% of their mean size (0.14 eV without RPBE)"}, "reaction_energy_eV": {"rev-vdW-DF2": 0.16, "r²SCAN+rVV10": 0.19, "optB88-vdW": 0.03, "RPBE": 0.25, "range": "0.22 eV, 140% of their mean size (0.16 eV without RPBE)", "signs": "too near zero to tell"}, "rates": {"about": "By transition-state theory, at kT/h over the highest in free energy of the top and the two sides, with no tunnelling, diffusion or count of equivalent paths. Where two fragments meet, a constant is per site, and is to be multiplied by both coverages. The adsorbate's atoms vibrate harmonically on a rigid slab, with imaginary modes and those under 50 cm⁻¹ raised to that, which understates the entropy of what is loosely bound.", "°C": [200, 300, 400], "forward": {"rev-vdW-DF2_zero_point_change_to_the_top_eV": -0.05, "rev-vdW-DF2_prefactor_over_the_top_at_300_°C_per_s": "1.5e+13", "log10_rate_constant_per_s": {"rev-vdW-DF2": [5.4, 6.8, 7.8], "r²SCAN+rVV10": [4.7, 6.3, 7.3], "optB88-vdW": [6.2, 7.5, 8.4], "RPBE": [4.3, 5.9, 7.1], "range": [1.9, 1.6, 1.3], "range_without_RPBE": [1.5, 1.2, 1.1]}}, "backward": {"rev-vdW-DF2_zero_point_change_to_the_top_eV": -0.01, "rev-vdW-DF2_prefactor_over_the_top_at_300_°C_per_s": "2.0e+12", "log10_rate_constant_per_s": {"rev-vdW-DF2": [6.0, 7.1, 7.8], "r²SCAN+rVV10": [5.6, 6.7, 7.5], "optB88-vdW": [5.3, 6.5, 7.4], "RPBE": [5.8, 6.9, 7.7], "range": [0.7, 0.6, 0.4], "range_without_RPBE": [0.7, 0.6, 0.4]}}}, "in_rev-vdW-DF2": {"apart": {"CCCC*": "C to 2 Al and 2 Ti (×2); C to 1 Al and 1 Ti (×2)", "C2*": "C to 1 Al and 2 Ti (×2)"}, "along_the_path": {"before": {"eV_against_the_top_on_the_structures_mesh": -0.75, "parting_C2–C3_Å": 1.4, "bonded": "C to 2 Al and 2 Ti (×2); C to 1 Al and 1 Ti (×2)"}, "top": {"eV_against_the_top_on_the_structures_mesh": 0.0, "parting_C2–C3_Å": 1.88, "bonded": "C to 1 Al and 2 Ti (×4)"}, "after": {"eV_against_the_top_on_the_structures_mesh": -0.77, "parting_C2–C3_Å": 3.03, "bonded": "C to 1 Al and 2 Ti (×4)"}}, "at_the_top": {"bonds_to_the_slab_Å": {"C1–Al(s)": [1.91], "C1–Ti(s)": [2.13, 2.42], "C2–Al(s)": [1.97], "C2–Ti(s)": [2.25, 2.52], "C3–Al(s)": [1.96], "C3–Ti(s)": [2.24, 2.55], "C4–Al(s)": [1.91], "C4–Ti(s)": [2.12, 2.41]}, "own_bonds_Å": {"C1–C2": 1.33, "C2–C3": 1.88, "C3–C4": 1.33}, "bader_charge_e": -4.15, "bader_charges_e": {"C1": -1.17, "C2": -0.91, "C3": -0.9, "C4": -1.17}, "work_function_eV": {"clean": 4.29, "with_it": 4.29}, "d_band_centre_of_the_bonded_atoms_when_clean_eV": 1.13, "largest_move_of_a_slab_atom_Å": 0.5, "wavenumbers_cm-1": "423i 215 321 354 398 451 462 472 541 635 1403 1463", "structure_Å": "C1 0.00 0.00 0.47; C2 1.20 0.57 0.55; C3 1.20 2.45 0.56; C4 0.01 3.03 0.46; Ti(s) 0.65 -1.16 -1.19; Ti(s) 0.49 1.52 -1.35; Al(s) -1.89 0.10 0.20; Al(s) 3.08 0.12 0.18; Ti(s) 0.63 4.21 -1.19; Al(s) 3.08 2.92 0.19; Al(s) -1.88 2.98 0.19"}}, "run_times": ["a search for a fragment's poses with the learned potential PET-MAD (88 atoms): 487 s on 16 vCPUs (Intel Xeon).", "a search for a step's saddles with the learned potential PET-MAD (88 atoms): 1,044 s on 16 vCPUs (Intel Xeon).", "rev-vdW-DF2 search for a saddle and its ends in our DFT code, with the learned potential PET-MAD choosing the steps (88 atoms): 1,204 s on 16 vCPUs (Intel Xeon).", "rev-vdW-DF2 relaxation of a slab in our DFT code (84 atoms): 24 s on 16 vCPUs (AMD EPYC).", "rev-vdW-DF2 single point on a slab in our DFT code, with a search for lower electronic states, 3 runs (84 to 88 atoms): 16 to 553 s each on 16 vCPUs (AMD EPYC, Intel Xeon).", "r²SCAN+rVV10 single point on a slab in our DFT code, with a search for lower electronic states, 2 runs (84 to 88 atoms): 80 to 106 s each on 16 vCPUs (AMD EPYC).", "optB88-vdW single point on a slab in our DFT code, with a search for lower electronic states, 2 runs (84 to 88 atoms): 35 to 55 s each on 16 vCPUs (AMD EPYC).", "RPBE single point on a slab in our DFT code, with a search for lower electronic states, 2 runs (84 to 88 atoms): 23 to 61 s each on 16 vCPUs (AMD EPYC, Intel Xeon).", "searches for saddles and their ends with a learned potential, and not DFT (88 atoms): 27 s on one shared H100.", "rev-vdW-DF2 force constants of an adsorbate by finite differences in our DFT code (88 atoms): 397 s on 16 vCPUs (AMD EPYC)."]}